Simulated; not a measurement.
{"formula": "C32H16Cl2GeN8", "space_group": "P-1", "property": "electric field gradients and quadrupole couplings", "method": {"name": "r²SCAN+rVV10", "program": "dft", "known_error": "In our tests on 74 crystals, 83 quadrupole couplings of various elements lay typically 10% from the measured ones, and within 25% four times in five, though small ones can be far off."}, "notes": ["The gradients are for atoms at rest. Vzz is the tensor's principal value of largest size. A coupling is the size of eQVzz/h, for the isotope's tabulated quadrupole moment Q (Stone, IAEA, INDC(NDS)-0833, 2021). A site's number counts its element's sites in the structure's order.", "Our tests had no ²H, and no ¹⁴N in a molecule. Where water or a CH₃, NH₃ or NH₄ group turns, a measured coupling is an average, and can be far smaller."], "caution": "The crystal's structure or ground state is in some doubt; see the notes after the results.", "values": {"sites": {"Ge": {"Vzz_1e21_V_per_m2": 4.95, "asymmetry": 0.26, "isotope": "73Ge", "quadrupole_coupling_size_MHz": 23.4, "highest_NQR_line_MHz": 3.89}, "C1": {"Vzz_1e21_V_per_m2": -2.37, "asymmetry": 0.53}, "C2": {"Vzz_1e21_V_per_m2": 3.04, "asymmetry": 0.11}, "C3": {"Vzz_1e21_V_per_m2": 2.36, "asymmetry": 0.49}, "C4": {"Vzz_1e21_V_per_m2": 2.94, "asymmetry": 0.09}, "C5": {"Vzz_1e21_V_per_m2": 2.38, "asymmetry": 0.51}, "C6": {"Vzz_1e21_V_per_m2": -2.34, "asymmetry": 0.54}, "C7": {"Vzz_1e21_V_per_m2": -2.44, "asymmetry": 0.53}, "C8": {"Vzz_1e21_V_per_m2": 3.25, "asymmetry": 0.09}, "C9": {"Vzz_1e21_V_per_m2": -2.41, "asymmetry": 0.55}, "C10": {"Vzz_1e21_V_per_m2": 2.99, "asymmetry": 0.14}, "C11": {"Vzz_1e21_V_per_m2": 2.38, "asymmetry": 0.53}, "C12": {"Vzz_1e21_V_per_m2": 2.42, "asymmetry": 0.52}, "C13": {"Vzz_1e21_V_per_m2": 3.29, "asymmetry": 0.19}, "C14": {"Vzz_1e21_V_per_m2": 3.01, "asymmetry": 0.07}, "C15": {"Vzz_1e21_V_per_m2": 3.1, "asymmetry": 0.09}, "C16": {"Vzz_1e21_V_per_m2": 3.06, "asymmetry": 0.07}, "N1": {"Vzz_1e21_V_per_m2": 3.84, "asymmetry": 0.59, "isotope": "14N", "quadrupole_coupling_size_MHz": 1.9, "highest_NQR_line_MHz": 1.7}, "N2": {"Vzz_1e21_V_per_m2": -9.14, "asymmetry": 0.01, "isotope": "14N", "quadrupole_coupling_size_MHz": 4.52, "highest_NQR_line_MHz": 3.4}, "N3": {"Vzz_1e21_V_per_m2": 3.91, "asymmetry": 0.65, "isotope": "14N", "quadrupole_coupling_size_MHz": 1.93, "highest_NQR_line_MHz": 1.76}, "N4": {"Vzz_1e21_V_per_m2": -8.97, "asymmetry": 0.01, "isotope": "14N", "quadrupole_coupling_size_MHz": 4.43, "highest_NQR_line_MHz": 3.34}, "H1": {"Vzz_1e21_V_per_m2": 2.87, "asymmetry": 0.05, "isotope": "2H", "quadrupole_coupling_size_MHz": 0.198, "highest_NQR_line_MHz": 0.151}, "H2": {"Vzz_1e21_V_per_m2": 2.9, "asymmetry": 0.06, "isotope": "2H", "quadrupole_coupling_size_MHz": 0.201, "highest_NQR_line_MHz": 0.154}, "H3": {"Vzz_1e21_V_per_m2": 2.79, "asymmetry": 0.06, "isotope": "2H", "quadrupole_coupling_size_MHz": 0.193, "highest_NQR_line_MHz": 0.148}, "H4": {"Vzz_1e21_V_per_m2": 2.91, "asymmetry": 0.05, "isotope": "2H", "quadrupole_coupling_size_MHz": 0.201, "highest_NQR_line_MHz": 0.153}, "H5": {"Vzz_1e21_V_per_m2": 2.79, "asymmetry": 0.04, "isotope": "2H", "quadrupole_coupling_size_MHz": 0.193, "highest_NQR_line_MHz": 0.147}, "H6": {"Vzz_1e21_V_per_m2": 2.83, "asymmetry": 0.07, "isotope": "2H", "quadrupole_coupling_size_MHz": 0.196, "highest_NQR_line_MHz": 0.15}, "H7": {"Vzz_1e21_V_per_m2": 2.87, "asymmetry": 0.06, "isotope": "2H", "quadrupole_coupling_size_MHz": 0.199, "highest_NQR_line_MHz": 0.152}, "H8": {"Vzz_1e21_V_per_m2": 2.89, "asymmetry": 0.04, "isotope": "2H", "quadrupole_coupling_size_MHz": 0.2, "highest_NQR_line_MHz": 0.152}, "Cl": {"Vzz_1e21_V_per_m2": 16.5, "asymmetry": 0.04, "Vzz_axis": "towards a neighbouring Ge", "isotope": "35Cl", "quadrupole_coupling_size_MHz": 32.6, "highest_NQR_line_MHz": 16.3}}}, "structure": {"cell": {"a": 7.071, "b": 8.579, "c": 10.861, "alpha": 73.88, "beta": 80.43, "gamma": 84.42}, "sites": [["Ge", "1a", 0, 0, 0], ["C", "2i", 0.0029, 0.2101, 0.1766], ["C", "2i", 0.0322, 0.6759, 0.6237], ["C", "2i", 0.0631, 0.7844, 0.6915], ["C", "2i", 0.1116, 0.709, 0.4938], ["C", "2i", 0.1735, 0.9198, 0.6323], ["C", "2i", 0.1739, 0.0059, 0.7292], ["C", "2i", 0.1802, 0.309, 0.9746], ["C", "2i", 0.2217, 0.8446, 0.4342], ["C", "2i", 0.2553, 0.2221, 0.7952], ["C", "2i", 0.2552, 0.9512, 0.5029], ["C", "2i", 0.3036, 0.4259, 0.883], ["C", "2i", 0.3524, 0.3699, 0.7719], ["C", "2i", 0.3726, 0.569, 0.8898], ["C", "2i", 0.4573, 0.4033, 0.3288], ["C", "2i", 0.4737, 0.4534, 0.6652], ["C", "2i", 0.4927, 0.6537, 0.7822], ["N", "2i", 0.0658, 0.9248, 0.8423], ["N", "2i", 0.112, 0.3191, 0.0927], ["N", "2i", 0.1535, 0.1889, 0.9181], ["N", "2i", 0.2641, 0.1403, 0.7078], ["H", "2i", 0.0516, 0.4291, 0.3284], ["H", "2i", 0.0892, 0.6291, 0.4363], ["H", "2i", 0.281, 0.8657, 0.3326], ["H", "2i", 0.3407, 0.0557, 0.4574], ["H", "2i", 0.3333, 0.6137, 0.975], ["H", "2i", 0.3643, 0.334, 0.4116], ["H", "2i", 0.4514, 0.234, 0.2155], ["H", "2i", 0.5129, 0.4061, 0.5814], ["Cl", "2i", 0.2656, 0.858, 0.0817]], "relaxed_in": "r²SCAN+rVV10", "starting_structure": "a measured one from the Crystallography Open Database"}, "ground_state": {"method": "r²SCAN+rVV10", "program": "dft", "energy_above_hull_meV_per_atom": 218, "magnetic_order": "none"}, "notes_on_the_results": {"notes": ["By Löwdin's projections, Cl's p orbital along the axis of Vzz holds 1.63 electrons, and the two across it 1.94 each on average. These counts move charge from anions to cations, so they compare only between sites with like neighbours, and to about 0.03 electron. In our tests such counts followed large changes of a gradient, but not always those of about 10%.", "The remaining notes are on the crystal's structure and ground state.", "Its volume ends 6% smaller than in the measured structure from which it began. The calculation leaves out thermal and zero-point expansion.", "In our tests on crystals of molecules, so narrow a gap in r²SCAN+rVV10 was typically 25 to 40% narrower than HSE06's, which may itself be too narrow."]}, "run_times": {"this_property": ["r²SCAN+rVV10 single point with electric field gradients (59 atoms, 72 k-points): 18 s on 16 vCPUs (AMD EPYC).", "r²SCAN+rVV10 single point (59 atoms, 72 k-points): 25 s on 16 vCPUs (AMD EPYC).", "Together these used 11 vCPU-minutes."]}}